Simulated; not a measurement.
{"formula": "NaNiIO6", "space_group": "P312", "property": "Seebeck coefficient against doping and temperature", "of": {"carriers": "electrons"}, "method": {"name": "Boltzmann equation at a constant relaxation time, on r²SCAN's bands with spin–orbit coupling", "program": "The DFT code and BoltzTraP2 26.3.1", "known_error": "In our only tests with gaps over 1 eV in r²SCAN, on three oxides and TiCoSb, whose gaps reach 2.2 eV, it fell short of all 14 measured coefficients, typically by a third."}, "notes": ["BoltzTraP2 interpolated the bands from 55 k-points that symmetry leaves distinct, and misses further points near the edges by about 1 meV.", "Each mass is that of one parabolic band with as many electrons and the same conductivity or Seebeck coefficient.", "The values without an axis are for grains of all orientations side by side.", "While one sign of carrier conducts, the coefficient depends on how the relaxation time changes with energy, and not on its length. The second set of values has scattering in proportion to the density of states, which in doped crystals missed measurements by more, nearly always falling short, and sometimes had the wrong sign.", "Doping only moves the Fermi level in the static crystal's bands, which is crude at 10²¹ per cm³. Phonon drag and polarons are left out, and whether the crystal can be so doped or so heated isn't calculated.", "The remaining notes are on the crystal's structure and ground state.", "The gap in r²SCAN is typically 20 to 30% too narrow, by our tests."], "caution": "Some of these results are doubtful; see the notes after them.", "values": {"net_doping_per_cm3": [1e+18, 1e+19, 1e+20, 1e+21], "seebeck_coefficient_microvolt_per_K": {"300 K": [-724, -526, -330, -149], "600 K": [-802, -603, -405, -210], "900 K": [-831, -636, -437, -239]}, "seebeck_coefficient_with_scattering_by_density_of_states_microvolt_per_K": {"300 K": [-653, -456, -262, -93], "600 K": [-754, -556, -359, -172], "900 K": [-804, -608, -410, -217]}, "seebeck_coefficient_by_axis_microvolt_per_K": {"a": {"300 K": [-729, -530, -334, -154], "600 K": [-810, -612, -414, -219], "900 K": [-840, -644, -446, -248]}, "c": {"300 K": [-711, -513, -317, -133], "600 K": [-772, -573, -375, -176], "900 K": [-792, -597, -399, -198]}}, "conductivity_over_relaxation_time_1e18_per_ohm_m_s": {"300 K": [0.0064, 0.064, 0.63, 5.8], "600 K": [0.0048, 0.048, 0.48, 4.5], "900 K": [0.0038, 0.038, 0.37, 3.5]}, "conductivity_over_relaxation_time_by_axis_1e18_per_ohm_m_s": {"a": {"300 K": [0.0071, 0.071, 0.7, 6.5], "600 K": [0.0056, 0.056, 0.56, 5.3], "900 K": [0.0046, 0.046, 0.45, 4.4]}, "c": {"300 K": [0.005, 0.05, 0.5, 4.3], "600 K": [0.0032, 0.032, 0.32, 2.8], "900 K": [0.0021, 0.021, 0.21, 1.9]}}, "undoped_seebeck_coefficient_microvolt_per_K": {"900 K": -148}, "undoped_seebeck_coefficient_with_scattering_by_density_of_states_microvolt_per_K": {"900 K": -291}, "undoped_seebeck_coefficient_by_axis_microvolt_per_K": {"a": {"900 K": -204}, "c": {"900 K": 52}}, "undoped_conductivity_over_relaxation_time_1e18_per_ohm_m_s": {"900 K": 0.00027}, "undoped_conductivity_over_relaxation_time_by_axis_1e18_per_ohm_m_s": {"a": {"900 K": 0.00032}, "c": {"900 K": 0.00018}}, "undoped_carriers_of_each_sign_per_cm3": {"900 K": 4.1e+16}, "fermi_level_above_the_conduction_band_bottom_eV": {"300 K": [-0.15, -0.09, -0.03, 0.05], "600 K": [-0.37, -0.25, -0.13, 0.0], "900 K": [-0.6, -0.42, -0.24, -0.06]}, "conductivity_mass_in_electron_masses": {"300 K": [4.4, 4.4, 4.5, 4.9], "600 K": [5.9, 5.9, 5.9, 6.3], "900 K": [7.5, 7.5, 7.5, 8.0]}, "seebeck_mass_in_electron_masses": {"300 K": [6.0, 6.0, 6.0, 6.0], "600 K": [5.4, 5.4, 5.4, 5.2], "900 K": [4.7, 4.7, 4.6, 4.5]}, "highest_power_factor_over_relaxation_time_1e10_W_per_m_K2_s": {"300 K": 13, "600 K": 20, "900 K": 20}, "doping_at_that_power_factor_per_cm3": {"300 K": 9e+20, "600 K": 1e+21, "900 K": 1e+21}, "seebeck_coefficient_at_that_power_factor_microvolt_per_K": {"300 K": -157, "600 K": -210, "900 K": -239}, "gap_of_these_bands_eV": 1.72}, "structure": {"cell": {"a": 4.935, "c": 5.189}, "sites": [["Na", "1a", 0, 0, 0], ["Ni", "1d", "1/3", "2/3", 0.5], ["I", "1f", "2/3", "1/3", 0.5], ["O", "6l", 0.003, 0.3737, 0.7019]], "relaxed_in": "r²SCAN", "starting_structure": "a calculated one from the Materials Project"}, "ground_state": {"method": "r²SCAN", "program": "dft", "energy_above_hull_meV_per_atom": 0, "magnetic_order": "none"}, "notes_on_the_results": {"notes": ["The bands have a gap of 1.72 eV, against a gap of 1.75 eV without spin–orbit coupling.", "Within 0.3 eV of their bottom, the conduction bands have minima at a point near k = (0.67, −0.33, 0.39) (2 valleys). Here k is in the reciprocal axes of the conventional cell. Valleys with a barrier of under 15 meV between them count as one.", "The undoped values hang on the gap, and the coefficient above all on the assumption that electrons and holes have the same relaxation time. At 900 K they hold only for a perfect crystal, since a real one's defects can outnumber so few carriers. At 900 K the coefficient can be tens of μV/K off, since the sums count no state over 18 kT from the Fermi level. At 300 and 600 K the gap is too wide for the sums to give them.", "The highest power factor is sought among the dopings of 10¹⁷ to 10²¹ per cm³ that give the coefficient the carriers' own sign, and leave the Fermi level within 0.5 eV of the gap. At 600 and 900 K it is still rising at one of those limits."]}, "run_times": {"this_property": ["r²SCAN+SOC single point with band energies, 2 runs (9 atoms, 96 k-points): 11 s (bands at 40 k-points) and 15 s (bands at 55 k-points) on 16 vCPUs (Intel Xeon).", "BoltzTraP2, band interpolation and Boltzmann transport (9 atoms, 16 bands, 55 irreducible k-points): 11 s on 4 vCPUs (AMD EPYC).", "BoltzTraP2, band interpolation and search for valleys (9 atoms, 16 bands, 55 irreducible k-points): 3 s on 4 vCPUs (AMD EPYC).", "Together these used 7.9 vCPU-minutes."]}}